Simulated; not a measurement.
{"series": "Capture at the (0/-1) level of a vacancy on an anion's site, in several hosts", "what_changes": "the host", "about": "These values are gathered from the members' own records, and the series may have further members that aren't given here. A pair of members is compared in the methods that have both. The methods disagree on it if two put it in opposite orders, each by more than any stated margin, and it's otherwise too close to tell if one is within that margin. Signs are counted likewise. A percentage is null where the mean size is within the margin. Agreement between methods doesn't show that they're right.", "quantities": [{"quantity": "the level above the valence band, in eV", "methods_and_checks": ["DFT, in supercells of 120 to 224 sites, with the screened hybrid HSE06, r²SCAN with 1/ε∞ of exact exchange (DD-r²SCAN), the middle-range hybrid HISS and plain r²SCAN. Each has its own band edges and its own curves, along the line between the two charges' minima. A small v is a vacancy. HSE06's levels passed their lab check, missing 55 measured ones, mostly in Si, Ge and GaN, by 0.13 eV on average (10% of the gap), while HISS's and r²SCAN's failed it. HSE06's differences within a host missed by 0.14 eV, nearly their own mean size, its only three in oxides were about 0.4 eV too shallow, and no gate oxide or silicon nitride was checked."], "members": [{"member": "v_Sb in zinc-blende GaSb", "note": "0 is never the stable charge. Its own record has further notes. The search for starts, in HSE06 or r²SCAN, met a state well under its own lowest v_Sb(-1), at this charge or another, in which the host had rearranged further or another defect had formed. That state wasn't taken as a start.", "DD-r²SCAN": 0.36, "HISS": 0.64, "r²SCAN": 0.17}, {"member": "v_S in bulk 2H-MoS₂", "note": "Its own record has further notes.", "HSE06": 0.74, "DD-r²SCAN": 0.75, "HISS": 0.53, "r²SCAN": 0.63}, {"member": "v_As in zinc-blende GaAs", "note": "0 is never the stable charge. Its own record has further notes.", "HISS": 0.97, "r²SCAN": 0.48}, {"member": "v_P in zinc-blende InP", "note": "0 is never the stable charge. Its own record has further notes.", "DD-r²SCAN": 0.96, "HISS": 1.19}, {"member": "v_Se in bulk 2H-WSe₂", "HSE06": 1.13, "DD-r²SCAN": 1.13, "HISS": 1.07, "r²SCAN": 0.97}, {"member": "v_S in bulk 2H-WS₂", "HSE06": 1.07, "HISS": 1.03, "r²SCAN": 0.89}, {"member": "v_As in zinc-blende BAs", "note": "Its own record has further notes. The search for starts, in HSE06 or r²SCAN, met a state well under its own lowest v_As(0), at this charge or another, in which the host had rearranged further or another defect had formed. That state wasn't taken as a start. The search for starts, in HSE06 or r²SCAN, met a state well under its own lowest v_As(-1), at this charge or another, in which the host had rearranged further or another defect had formed. That state wasn't taken as a start."}, {"member": "v_As in zinc-blende AlAs", "note": "0 is never the stable charge.", "HSE06": 1.2, "DD-r²SCAN": 1.42, "HISS": 1.5}, {"member": "v_P in zinc-blende GaP", "note": "0 is never the stable charge."}, {"member": "v_S in zinc-blende ZnS", "HSE06": 3.1, "DD-r²SCAN": 3.28, "HISS": 3.51, "r²SCAN": 2.47}, {"member": "v_O in hexagonal La₂O₃", "note": "It lies on site 1 of O's 2 kinds (6 La at a mean 2.73 Å in the crystal). Its own record has further notes. The carrier lies on a few of the host's atoms, with much of it far from the defect. So this is probably the host's own polaron, held at most by the defect's charge and strain.", "HSE06": 4.97, "DD-r²SCAN": 5.49, "HISS": 5.65, "r²SCAN": 4.2}, {"member": "v_O in monoclinic ZrO₂", "note": "It lies on site 1 of O's 2 kinds (4 Zr at a mean 2.21 Å in the crystal).", "HSE06": 5.01, "DD-r²SCAN": 5.4, "HISS": 5.74, "r²SCAN": 4.14}, {"member": "v_N in bulk hexagonal BN", "HSE06": 4.28, "DD-r²SCAN": 5.1, "HISS": 4.95, "r²SCAN": 3.76}, {"member": "v_N in wurtzite AlN", "note": "Its own record has further notes.", "HSE06": 4.76, "DD-r²SCAN": 5.46, "HISS": 5.41, "r²SCAN": 4.29}, {"member": "v_O in Hf₀.₅Zr₀.₅O₂ in hafnia's polar orthorhombic form, with Hf and Zr in alternate (001) planes", "note": "It lies on site 3 of O's 4 kinds (2 Hf and 2 Zr at a mean 2.19 Å in the crystal). Its own record has further notes.", "HSE06": 5.08, "DD-r²SCAN": 5.47, "HISS": 5.81, "r²SCAN": 4.23}, {"member": "v_O in bixbyite Y₂O₃", "HSE06": 5.39, "DD-r²SCAN": 6.1, "HISS": 6.1, "r²SCAN": 4.55}, {"member": "v_O in bixbyite Sc₂O₃", "note": "It's outside the gap in r²SCAN.", "HSE06": 5.45, "DD-r²SCAN": 6.02, "HISS": 6.21, "r²SCAN": 4.54}, {"member": "v_O in monoclinic HfO₂", "note": "It lies on site 1 of O's 2 kinds (4 Hf at a mean 2.20 Å in the crystal).", "HSE06": 5.34, "DD-r²SCAN": 5.82, "HISS": 6.07, "r²SCAN": 4.47}, {"member": "v_N in β-Si₃N₄", "note": "It lies on site 2 of N's 2 kinds (3 Si at a mean 1.74 Å in the crystal). Its own record has further notes.", "HSE06": 2.96, "DD-r²SCAN": 3.67, "HISS": 3.58, "r²SCAN": 2.44}, {"member": "v_N in cubic BN", "note": "Its own record has further notes.", "HSE06": 4.71, "DD-r²SCAN": 5.22, "HISS": 5.22, "r²SCAN": 4.18}, {"member": "v_O in polar orthorhombic HfO₂", "note": "It lies on site 2 of O's 2 kinds (4 Hf at a mean 2.18 Å in the crystal).", "HSE06": 5.34, "DD-r²SCAN": 5.76, "HISS": 6.07, "r²SCAN": 4.47}, {"member": "v_O in zircon, ZrSiO₄", "HSE06": 5.89, "DD-r²SCAN": 6.53, "HISS": 6.51, "r²SCAN": 5.04}, {"member": "v_O in θ-Al₂O₃", "note": "It lies on site 3 of O's 3 kinds (3 Al at a mean 1.79 Å in the crystal). It's outside the gap in r²SCAN.", "HSE06": 6.51, "DD-r²SCAN": 7.74, "HISS": 7.32, "r²SCAN": 5.63}, {"member": "v_N in orthorhombic Si₂N₂O", "note": "Its own record has further notes. The search for starts, in HSE06 or r²SCAN, met a state well under its own lowest v_N(0), at this charge or another, in which the host had rearranged further or another defect had formed. That state wasn't taken as a start.", "HSE06": 3.58, "DD-r²SCAN": 4.62, "HISS": 4.2, "r²SCAN": 3.02}, {"member": "v_O in orthorhombic Si₂N₂O", "HSE06": 5.73, "DD-r²SCAN": 6.68, "HISS": 6.4, "r²SCAN": 5.02}, {"member": "v_O in hafnon, HfSiO₄", "note": "-1 is never the stable charge. Its own record has further notes.", "HSE06": 6.41, "DD-r²SCAN": 7.21, "HISS": 7.19, "r²SCAN": 5.51}, {"member": "v_O in α-quartz SiO₂", "note": "Its own record has further notes. It's outside the gap in r²SCAN.", "HSE06": 7.75, "DD-r²SCAN": 9.59, "HISS": 8.64, "r²SCAN": 6.78}, {"member": "v_O in α-Al₂O₃", "note": "-1 is never the stable charge.", "HSE06": 7.9, "DD-r²SCAN": 9.06, "HISS": 8.68, "r²SCAN": 7.08}, {"member": "v_F in fluorite CaF₂", "HSE06": 8.55, "DD-r²SCAN": 11.06, "HISS": 9.57, "r²SCAN": 7.49}, {"member": "v_O in wurtzite BeO", "note": "-1 is never the stable charge. Its own record has further notes.", "HSE06": 8.55, "DD-r²SCAN": 9.83, "HISS": 9.38, "r²SCAN": 7.7}]}, {"quantity": "the mean of the two charges' relaxation energies, in eV", "methods_and_checks": ["DFT, in supercells of 120 to 224 sites, with the screened hybrid HSE06, r²SCAN with 1/ε∞ of exact exchange (DD-r²SCAN), the middle-range hybrid HISS and plain r²SCAN. Each has its own band edges and its own curves, along the line between the two charges' minima. A small v is a vacancy. These missed their lab check: 20 in HSE06, mostly in GaN, were too large by 0.17 eV on average (53% of their mean), as an offset and not a factor, though changes within a host were good to 28%."], "members": [{"member": "v_Sb in zinc-blende GaSb", "note": "0 is never the stable charge. Its own record has further notes. HSE06's, DD-r²SCAN's, HISS's and r²SCAN's rest on an extended curve.", "HISS": 0.54}, {"member": "v_S in bulk 2H-MoS₂", "note": "Its own record has further notes.", "HSE06": 0.09, "DD-r²SCAN": 0.08, "HISS": 0.15, "r²SCAN": 0.08}, {"member": "v_As in zinc-blende GaAs", "note": "0 is never the stable charge. Its own record has further notes. DD-r²SCAN's and r²SCAN's rest on an extended curve."}, {"member": "v_P in zinc-blende InP", "note": "0 is never the stable charge. Its own record has further notes.", "HISS": 0.49}, {"member": "v_Se in bulk 2H-WSe₂"}, {"member": "v_S in bulk 2H-WS₂", "r²SCAN": 0.09}, {"member": "v_As in zinc-blende BAs", "note": "Its own record has further notes. ", "HSE06": 0.06, "DD-r²SCAN": 0.06, "HISS": 0.08, "r²SCAN": 0.06}, {"member": "v_As in zinc-blende AlAs", "note": "0 is never the stable charge.", "HISS": 0.61}, {"member": "v_P in zinc-blende GaP", "note": "0 is never the stable charge.", "HSE06": 0.52}, {"member": "v_S in zinc-blende ZnS", "note": "HSE06's, DD-r²SCAN's, HISS's and r²SCAN's rest on an extended curve.", "HISS": 0.88, "r²SCAN": 0.75}, {"member": "v_O in hexagonal La₂O₃", "note": "It lies on site 1 of O's 2 kinds (6 La at a mean 2.73 Å in the crystal). Its own record has further notes. The carrier lies on a few of the host's atoms, with much of it far from the defect. So this is probably the host's own polaron, held at most by the defect's charge and strain. HSE06's, DD-r²SCAN's, HISS's and r²SCAN's rest on an extended curve.", "HSE06": 0.93, "DD-r²SCAN": 0.99, "HISS": 0.99, "r²SCAN": 0.73}, {"member": "v_O in monoclinic ZrO₂", "note": "It lies on site 1 of O's 2 kinds (4 Zr at a mean 2.21 Å in the crystal). HSE06's, DD-r²SCAN's, HISS's and r²SCAN's rest on an extended curve.", "HISS": 0.74}, {"member": "v_N in bulk hexagonal BN", "DD-r²SCAN": 0.79, "HISS": 0.83, "r²SCAN": 0.67}, {"member": "v_N in wurtzite AlN", "note": "Its own record has further notes.", "HSE06": 0.83, "DD-r²SCAN": 0.87, "HISS": 0.89, "r²SCAN": 0.82}, {"member": "v_O in Hf₀.₅Zr₀.₅O₂ in hafnia's polar orthorhombic form, with Hf and Zr in alternate (001) planes", "note": "It lies on site 3 of O's 4 kinds (2 Hf and 2 Zr at a mean 2.19 Å in the crystal). Its own record has further notes. HSE06's and r²SCAN's rest on an extended curve.", "HSE06": 0.79, "DD-r²SCAN": 0.83, "HISS": 0.87}, {"member": "v_O in bixbyite Y₂O₃", "note": "r²SCAN's rests on an extended curve."}, {"member": "v_O in bixbyite Sc₂O₃", "note": "r²SCAN's rests on an extended curve.", "HSE06": 0.73, "DD-r²SCAN": 0.79, "r²SCAN": 0.63}, {"member": "v_O in monoclinic HfO₂", "note": "It lies on site 1 of O's 2 kinds (4 Hf at a mean 2.20 Å in the crystal). HSE06's and r²SCAN's rest on an extended curve.", "HSE06": 0.75, "HISS": 0.82, "r²SCAN": 0.68}, {"member": "v_N in β-Si₃N₄", "note": "It lies on site 2 of N's 2 kinds (3 Si at a mean 1.74 Å in the crystal). Its own record has further notes.", "DD-r²SCAN": 1.08, "r²SCAN": 0.99}, {"member": "v_N in cubic BN", "note": "Its own record has further notes.", "HSE06": 1.53, "DD-r²SCAN": 1.64, "HISS": 1.69, "r²SCAN": 1.53}, {"member": "v_O in polar orthorhombic HfO₂", "note": "It lies on site 2 of O's 2 kinds (4 Hf at a mean 2.18 Å in the crystal). r²SCAN's rests on an extended curve.", "HSE06": 0.82, "HISS": 0.89, "r²SCAN": 0.75}, {"member": "v_O in zircon, ZrSiO₄", "note": "HSE06's and r²SCAN's rest on an extended curve.", "DD-r²SCAN": 0.88}, {"member": "v_O in θ-Al₂O₃", "note": "It lies on site 3 of O's 3 kinds (3 Al at a mean 1.79 Å in the crystal). HSE06's and r²SCAN's rest on an extended curve.", "HSE06": 1.17, "DD-r²SCAN": 1.3, "HISS": 1.31}, {"member": "v_N in orthorhombic Si₂N₂O", "note": "Its own record has further notes.", "HSE06": 1.25, "DD-r²SCAN": 1.37, "HISS": 1.37, "r²SCAN": 1.23}, {"member": "v_O in orthorhombic Si₂N₂O", "HSE06": 0.99, "DD-r²SCAN": 1.11, "HISS": 1.08, "r²SCAN": 0.98}, {"member": "v_O in hafnon, HfSiO₄", "note": "-1 is never the stable charge. Its own record has further notes. r²SCAN's rests on an extended curve.", "HSE06": 1.27, "DD-r²SCAN": 1.38, "HISS": 1.38, "r²SCAN": 1.34}, {"member": "v_O in α-quartz SiO₂", "note": "Its own record has further notes. HSE06's, DD-r²SCAN's, HISS's and r²SCAN's rest on an extended curve.", "DD-r²SCAN": 2.01, "HISS": 1.94}, {"member": "v_O in α-Al₂O₃", "note": "-1 is never the stable charge. HSE06's, DD-r²SCAN's, HISS's and r²SCAN's rest on an extended curve.", "HSE06": 1.76, "DD-r²SCAN": 1.85, "HISS": 1.88, "r²SCAN": 1.68}, {"member": "v_F in fluorite CaF₂", "HSE06": 1.24, "DD-r²SCAN": 1.32, "HISS": 1.29, "r²SCAN": 1.13}, {"member": "v_O in wurtzite BeO", "note": "-1 is never the stable charge. Its own record has further notes. r²SCAN's rests on an extended curve.", "HSE06": 1.5, "DD-r²SCAN": 1.65, "HISS": 1.64, "r²SCAN": 1.55}]}, {"quantity": "the classical barrier to capturing an electron, in eV, where the level is in the gap and the curves give one under 2.5", "methods_and_checks": ["DFT, in supercells of 120 to 224 sites, with the screened hybrid HSE06, r²SCAN with 1/ε∞ of exact exchange (DD-r²SCAN), the middle-range hybrid HISS and plain r²SCAN. Each has its own band edges and its own curves, along the line between the two charges' minima. A small v is a vacancy. These missed their lab check: half of 16 in HSE06 were 0.12 to 2.3 eV where the measured activation energy is under 0.09, so a high one doesn't show that the real capture is slow."], "members": [{"member": "v_Sb in zinc-blende GaSb", "note": "0 is never the stable charge. Its own record has further notes.", "HSE06": 0.0, "DD-r²SCAN": 0.07, "HISS": 0.0}, {"member": "v_S in bulk 2H-MoS₂", "note": "Its own record has further notes. HSE06's, DD-r²SCAN's, HISS's and r²SCAN's rest on an extended curve."}, {"member": "v_As in zinc-blende GaAs", "note": "0 is never the stable charge. Its own record has further notes.", "HSE06": 0.0, "DD-r²SCAN": 0.01, "HISS": 0.0, "r²SCAN": 0.03}, {"member": "v_P in zinc-blende InP", "note": "0 is never the stable charge. Its own record has further notes.", "HSE06": 0.0, "DD-r²SCAN": 0.0, "HISS": 0.0, "r²SCAN": 0.0}, {"member": "v_Se in bulk 2H-WSe₂", "note": "HSE06's, DD-r²SCAN's, HISS's and r²SCAN's rest on an extended curve.", "HSE06": 0.07, "DD-r²SCAN": 0.09, "r²SCAN": 0.0}, {"member": "v_S in bulk 2H-WS₂", "note": "HSE06's, DD-r²SCAN's, HISS's and r²SCAN's rest on an extended curve.", "r²SCAN": 0.03}, {"member": "v_As in zinc-blende BAs", "note": "Its own record has further notes. "}, {"member": "v_As in zinc-blende AlAs", "note": "0 is never the stable charge. r²SCAN's rests on an extended curve.", "HSE06": 0.05, "DD-r²SCAN": 0.05, "HISS": 0.03, "r²SCAN": 0.01}, {"member": "v_P in zinc-blende GaP", "note": "0 is never the stable charge. HSE06's rests on an extended curve."}, {"member": "v_S in zinc-blende ZnS", "note": "DD-r²SCAN's rests on an extended curve.", "HSE06": 0.09, "DD-r²SCAN": 0.01, "HISS": 0.07}, {"member": "v_O in hexagonal La₂O₃", "note": "It lies on site 1 of O's 2 kinds (6 La at a mean 2.73 Å in the crystal). Its own record has further notes. The carrier lies on a few of the host's atoms, with much of it far from the defect. So this is probably the host's own polaron, held at most by the defect's charge and strain. HSE06's, DD-r²SCAN's, HISS's and r²SCAN's rest on an extended curve.", "DD-r²SCAN": 0.04}, {"member": "v_O in monoclinic ZrO₂", "note": "It lies on site 1 of O's 2 kinds (4 Zr at a mean 2.21 Å in the crystal). HSE06's, DD-r²SCAN's, HISS's and r²SCAN's rest on an extended curve.", "HSE06": 0.05, "DD-r²SCAN": 0.0, "HISS": 0.03}, {"member": "v_N in bulk hexagonal BN"}, {"member": "v_N in wurtzite AlN", "note": "Its own record has further notes.", "HSE06": 0.0, "DD-r²SCAN": 0.03, "HISS": 0.03, "r²SCAN": 0.01}, {"member": "v_O in Hf₀.₅Zr₀.₅O₂ in hafnia's polar orthorhombic form, with Hf and Zr in alternate (001) planes", "note": "It lies on site 3 of O's 4 kinds (2 Hf and 2 Zr at a mean 2.19 Å in the crystal). Its own record has further notes. HSE06's, DD-r²SCAN's and r²SCAN's rest on an extended curve.", "HSE06": 0.02, "DD-r²SCAN": 0.0, "HISS": 0.01, "r²SCAN": 0.07}, {"member": "v_O in bixbyite Y₂O₃", "HSE06": 0.08, "DD-r²SCAN": 0.0, "HISS": 0.07}, {"member": "v_O in bixbyite Sc₂O₃", "HSE06": 0.08, "DD-r²SCAN": 0.0, "HISS": 0.04}, {"member": "v_O in monoclinic HfO₂", "note": "It lies on site 1 of O's 2 kinds (4 Hf at a mean 2.20 Å in the crystal). HSE06's and r²SCAN's rest on an extended curve.", "HSE06": 0.04, "DD-r²SCAN": 0.0, "HISS": 0.03}, {"member": "v_N in β-Si₃N₄", "note": "It lies on site 2 of N's 2 kinds (3 Si at a mean 1.74 Å in the crystal). Its own record has further notes. HSE06's, DD-r²SCAN's and HISS's rest on an extended curve."}, {"member": "v_N in cubic BN", "note": "Its own record has further notes.", "HSE06": 0.02, "DD-r²SCAN": 0.0, "HISS": 0.0, "r²SCAN": 0.07}, {"member": "v_O in polar orthorhombic HfO₂", "note": "It lies on site 2 of O's 2 kinds (4 Hf at a mean 2.18 Å in the crystal). DD-r²SCAN's, HISS's and r²SCAN's rest on an extended curve.", "HSE06": 0.0, "DD-r²SCAN": 0.03, "HISS": 0.0, "r²SCAN": 0.02}, {"member": "v_O in zircon, ZrSiO₄", "note": "HSE06's, DD-r²SCAN's and r²SCAN's rest on an extended curve.", "HSE06": 0.01, "DD-r²SCAN": 0.03, "HISS": 0.0, "r²SCAN": 0.07}, {"member": "v_O in θ-Al₂O₃", "note": "It lies on site 3 of O's 3 kinds (3 Al at a mean 1.79 Å in the crystal).", "DD-r²SCAN": 0.03}, {"member": "v_N in orthorhombic Si₂N₂O", "note": "Its own record has further notes."}, {"member": "v_O in orthorhombic Si₂N₂O", "note": "DD-r²SCAN's rests on an extended curve.", "HSE06": 0.0, "DD-r²SCAN": 0.04, "HISS": 0.0, "r²SCAN": 0.03}, {"member": "v_O in hafnon, HfSiO₄", "note": "-1 is never the stable charge. Its own record has further notes. HSE06's, DD-r²SCAN's, HISS's and r²SCAN's rest on an extended curve.", "HSE06": 0.06, "DD-r²SCAN": 0.0, "HISS": 0.04}, {"member": "v_O in α-quartz SiO₂", "note": "Its own record has further notes. HSE06's and DD-r²SCAN's rest on an extended curve."}, {"member": "v_O in α-Al₂O₃", "note": "-1 is never the stable charge. HSE06's, DD-r²SCAN's and r²SCAN's rest on an extended curve.", "DD-r²SCAN": 0.07}, {"member": "v_F in fluorite CaF₂", "HSE06": 0.02, "DD-r²SCAN": 0.04, "HISS": 0.01, "r²SCAN": 0.07}, {"member": "v_O in wurtzite BeO", "note": "-1 is never the stable charge. Its own record has further notes. HSE06's, DD-r²SCAN's, HISS's and r²SCAN's rest on an extended curve.", "HSE06": 0.04, "DD-r²SCAN": 0.01, "HISS": 0.0, "r²SCAN": 0.07}]}, {"quantity": "the classical barrier to capturing a hole, in eV, where the level is in the gap and the curves give one under 2.5", "methods_and_checks": ["DFT, in supercells of 120 to 224 sites, with the screened hybrid HSE06, r²SCAN with 1/ε∞ of exact exchange (DD-r²SCAN), the middle-range hybrid HISS and plain r²SCAN. Each has its own band edges and its own curves, along the line between the two charges' minima. A small v is a vacancy. These missed their lab check: half of 16 in HSE06 were 0.12 to 2.3 eV where the measured activation energy is under 0.09, so a high one doesn't show that the real capture is slow."], "members": [{"member": "v_Sb in zinc-blende GaSb", "note": "0 is never the stable charge. Its own record has further notes. HSE06's, DD-r²SCAN's, HISS's and r²SCAN's rest on an extended curve.", "HSE06": 0.0, "DD-r²SCAN": 0.01, "HISS": 0.0, "r²SCAN": 0.05}, {"member": "v_S in bulk 2H-MoS₂", "note": "Its own record has further notes. HSE06's rests on an extended curve."}, {"member": "v_As in zinc-blende GaAs", "note": "0 is never the stable charge. Its own record has further notes. HSE06's, DD-r²SCAN's and r²SCAN's rest on an extended curve.", "r²SCAN": 0.03}, {"member": "v_P in zinc-blende InP", "note": "0 is never the stable charge. Its own record has further notes. HSE06's is 0.4 to 0.6, by where the extension begins. DD-r²SCAN's, HISS's and r²SCAN's rest on an extended curve. In HSE06 the range of the hole's barrier includes an extension from a point at which two orbitals seem to mix, which tends to be too high."}, {"member": "v_Se in bulk 2H-WSe₂", "note": "HSE06's is over 2.5."}, {"member": "v_S in bulk 2H-WS₂", "note": "HSE06's is over 2.5."}, {"member": "v_As in zinc-blende BAs", "note": "Its own record has further notes. HSE06's is over 2.5. r²SCAN's rests on an extended curve."}, {"member": "v_As in zinc-blende AlAs", "note": "0 is never the stable charge. HSE06's, HISS's and r²SCAN's rest on an extended curve."}, {"member": "v_P in zinc-blende GaP", "note": "0 is never the stable charge. HSE06's rests on an extended curve."}, {"member": "v_S in zinc-blende ZnS", "note": "HSE06's is over 2.5."}, {"member": "v_O in hexagonal La₂O₃", "note": "It lies on site 1 of O's 2 kinds (6 La at a mean 2.73 Å in the crystal). Its own record has further notes. The carrier lies on a few of the host's atoms, with much of it far from the defect. So this is probably the host's own polaron, held at most by the defect's charge and strain. HSE06's is over 0.6."}, {"member": "v_O in monoclinic ZrO₂", "note": "It lies on site 1 of O's 2 kinds (4 Zr at a mean 2.21 Å in the crystal). HSE06's is over 2.5."}, {"member": "v_N in bulk hexagonal BN", "note": "HSE06's is over 2.5."}, {"member": "v_N in wurtzite AlN", "note": "Its own record has further notes. HSE06's is over 2.5."}, {"member": "v_O in Hf₀.₅Zr₀.₅O₂ in hafnia's polar orthorhombic form, with Hf and Zr in alternate (001) planes", "note": "It lies on site 3 of O's 4 kinds (2 Hf and 2 Zr at a mean 2.19 Å in the crystal). Its own record has further notes. HSE06's is over 2.5."}, {"member": "v_O in bixbyite Y₂O₃", "note": "HSE06's is over 2.5."}, {"member": "v_O in bixbyite Sc₂O₃", "note": "HSE06's is over 2.5."}, {"member": "v_O in monoclinic HfO₂", "note": "It lies on site 1 of O's 2 kinds (4 Hf at a mean 2.20 Å in the crystal). HSE06's is over 2.5."}, {"member": "v_N in β-Si₃N₄", "note": "It lies on site 2 of N's 2 kinds (3 Si at a mean 1.74 Å in the crystal). Its own record has further notes."}, {"member": "v_N in cubic BN", "note": "Its own record has further notes. HISS's and r²SCAN's rest on an extended curve."}, {"member": "v_O in polar orthorhombic HfO₂", "note": "It lies on site 2 of O's 2 kinds (4 Hf at a mean 2.18 Å in the crystal). HSE06's is over 2.5."}, {"member": "v_O in zircon, ZrSiO₄", "note": "HSE06's is over 2.5."}, {"member": "v_O in θ-Al₂O₃", "note": "It lies on site 3 of O's 3 kinds (3 Al at a mean 1.79 Å in the crystal). HSE06's is over 2.5."}, {"member": "v_N in orthorhombic Si₂N₂O", "note": "Its own record has further notes."}, {"member": "v_O in orthorhombic Si₂N₂O", "note": "HSE06's is over 2.5."}, {"member": "v_O in hafnon, HfSiO₄", "note": "-1 is never the stable charge. Its own record has further notes. HSE06's is over 2.5."}, {"member": "v_O in α-quartz SiO₂", "note": "Its own record has further notes. HSE06's is over 2.5."}, {"member": "v_O in α-Al₂O₃", "note": "-1 is never the stable charge. HSE06's is over 2.5."}, {"member": "v_F in fluorite CaF₂", "note": "HSE06's is over 2.5."}, {"member": "v_O in wurtzite BeO", "note": "-1 is never the stable charge. Its own record has further notes. HSE06's is over 2.5."}]}]}